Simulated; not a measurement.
{"formula": "NbMoSi", "space_group": "P-62m", "property": "plasma frequency and Fermi velocity", "method": {"name": "r²SCAN", "program": "The DFT code and BoltzTraP2 26.3.1", "known_error": "In our tests on 28 metals, its plasma frequencies missed the measured ones by 13% in the median and were mostly too high, most of all in the magnets Fe and FeSn, at 1.7 and 2.6 times the measured."}, "notes": ["BoltzTraP2 interpolated the bands from 5187 irreducible k-points. The sums over the Fermi surface are at 300 K, without spin–orbit coupling. The plasma frequency is Drude's, unscreened. All electrons are taken to have one mean free path λ, which isn't calculated. Correlations that make electrons heavier are left out."], "values": {"plasma_frequency_eV": 2.29, "rms_fermi_velocity_1e5_m_per_s": 2.97, "resistivity_times_mean_free_path_1e-16_ohm_m2": 29.7, "lowest_plasma_frequency_eV": 1.84, "highest_plasma_frequency_eV": 3.01, "resistivity_times_mean_free_path_along_best_axis_1e-16_ohm_m2": 18.3, "resistivity_times_mean_free_path_along_worst_axis_1e-16_ohm_m2": 43.1}, "structure": {"cell": {"a": 6.918, "c": 3.337}, "sites": [["Nb", "3f", 0.4034, 0, 0], ["Mo", "3g", 0.7414, 0, 0.5], ["Si", "1a", 0, 0, 0], ["Si", "2d", "1/3", "2/3", 0.5]], "relaxed_in": "r²SCAN", "starting_structure": "a calculated one from the Open Quantum Materials Database"}, "ground_state": {"method": "r²SCAN", "program": "dft", "energy_above_hull_meV_per_atom": 0, "magnetic_order": "none"}, "notes_on_the_results": {"notes": ["The plasma frequency is 1.84 eV in the ab plane and 3.01 along c, with a root mean square of 2.29. On their own k-mesh, these sums have 0.35 states per eV and atom at the Fermi level.", "The resistivity times λ is 43.1 × 10⁻¹⁶ Ω m² in the ab plane and 18.3 along c, with a harmonic mean of 29.7."]}, "run_times": {"this_property": ["r²SCAN single point with band energies (9 atoms, 432 k-points, bands at 64 k-points): 15 s on 4 vCPUs (AMD EPYC).", "r²SCAN single point with band energies, 13 runs (9 atoms, 432 k-points): from 12 s (bands at 154 k-points) to 52 s (bands at 1,729 k-points) on 16 vCPUs (AMD EPYC), summing to 5.8 min.", "BoltzTraP2, band interpolation and Boltzmann transport, 5 runs (9 atoms, 5 bands): from 3 s (64 irreducible k-points) to 35 s (2,100 irreducible k-points) on 4 vCPUs (Intel Xeon), summing to 51 s.", "BoltzTraP2, band interpolation and Boltzmann transport (9 atoms, 5 bands, 5,187 irreducible k-points): 2.9 min on 32 vCPUs (Intel Xeon).", "Together these used 3.2 vCPU-hours."]}}